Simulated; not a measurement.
{"series": "Guests between the atoms in HfO2 (P4_2/nmc)", "what_changes": "the guest", "about": "These values are gathered from the members' own records, and the series may have further members that aren't given here. A pair of members is compared in the methods that have both. The methods disagree on it if two put it in opposite orders, each by more than any stated margin, and it's otherwise too close to tell if one is within that margin. Signs are counted likewise. A percentage is null where the mean size is within the margin. Agreement between methods doesn't show that they're right.", "quantities": [{"quantity": "the donor level, at which it stops being positive, in eV below the conduction-band bottom", "methods_and_checks": ["Each member is one guest atom in a supercell at one k-point, corrected for the cell's size, and usually by a larger cell in r²SCAN, which in narrow gaps has four. With VASP its structures were searched for in PBEsol and relaxed in r²SCAN, with rVV10 where that is named. The hybrids HSE06 and DD-RSH-CAM, in our DFT code, start mainly from those and from each other's, and r²SCAN's levels are set against HSE06's band edges, so the three aren't independent. Spin–orbit coupling is left out. Where an element has several sites, members may be on different ones. A value that isn't settled is left out, and the members' own records have further doubts. On 104 measured levels r²SCAN was 14% of the gap off on average, which passed our mark. It missed on 3d metals on a site and in Ge. On 105 measured levels HSE06 was 13% of the gap off on average, which passed our mark. It missed on 3d metals on a site, on interstitials and in Ge. On 98 measured levels DD-RSH-CAM was 16% of the gap off on average, which passed our mark. It missed on 3d metals on a site, on interstitials, in Ge, on single acceptors, on interstitial hydrogen and on 3d metals. The tests of the method as it's run here weren't blind: the calculation, and our rules for which values count, were refined after results on those cases had been seen, though nothing was fitted to them. In earlier blind tests against measurement, all three passed our mark on hydrogen and missed it on single donors, and r²SCAN passed it on 3d metals and missed it on single acceptors. A level in the gap is never negative, so the tally of signs says nothing here."], "members": [{"member": "Li", "note": "None is counted, though there may be one, in each method."}, {"member": "C", "note": "It is (+2/−2) in each method. At a charge of −2 it has taken one O's site in r²SCAN, so the atom without a site is the host's.", "r²SCAN": 2.73, "HSE06": 2.55, "DD-RSH-CAM": 2.86}, {"member": "F", "note": "It is (+1/−1) in each method.", "r²SCAN": 4.43, "HSE06": 4.26, "DD-RSH-CAM": 4.55}, {"member": "Na", "note": "None is counted, though there may be one, in HSE06 and DD-RSH-CAM. It isn't settled in r²SCAN."}, {"member": "Ti", "r²SCAN": 1.79, "HSE06": 1.58, "DD-RSH-CAM": 1.77}, {"member": "Fe", "note": "It is (+1/−2) in DD-RSH-CAM.", "r²SCAN": 1.38, "HSE06": 0.82, "DD-RSH-CAM": 0.88}, {"member": "Co", "note": "It isn't settled in HSE06 and DD-RSH-CAM. It has no larger supercell.", "r²SCAN": 1.39}, {"member": "Ni", "note": "It is (+1/−2) in HSE06 and DD-RSH-CAM.", "r²SCAN": 1.69, "HSE06": 1.19, "DD-RSH-CAM": 1.06}, {"member": "Mo", "r²SCAN": 1.76, "HSE06": 1.57, "DD-RSH-CAM": 1.87}], "agreement": {"margin": 0.05, "all methods": {"on_each_member's_sign": {"agree": 6, "disagree": 0}, "on_each_pair's_order": {"agree": 14, "disagree": 0, "too_close_to_tell": 1}}, "HSE06 against r²SCAN": {"on_each_member's_sign": {"agree": 6, "disagree": 0}, "on_each_pair's_order": {"agree": 14, "disagree": 0, "too_close_to_tell": 1}, "mean_difference": -0.302, "mean_absolute_difference_as_percent_of_the_mean_size": 13.1, "mean_absolute_difference_in_changes_between_members_as_percent_of_their_mean_size": 15.9}, "DD-RSH-CAM against r²SCAN": {"on_each_member's_sign": {"agree": 6, "disagree": 0}, "on_each_pair's_order": {"agree": 14, "disagree": 0, "too_close_to_tell": 1}, "mean_difference": -0.132, "mean_absolute_difference_as_percent_of_the_mean_size": 11.0, "mean_absolute_difference_in_changes_between_members_as_percent_of_their_mean_size": 31.5}}}, {"quantity": "the acceptor level, at which it turns negative, in eV above the valence-band top", "methods_and_checks": ["Each member is one guest atom in a supercell at one k-point, corrected for the cell's size, and usually by a larger cell in r²SCAN, which in narrow gaps has four. With VASP its structures were searched for in PBEsol and relaxed in r²SCAN, with rVV10 where that is named. The hybrids HSE06 and DD-RSH-CAM, in our DFT code, start mainly from those and from each other's, and r²SCAN's levels are set against HSE06's band edges, so the three aren't independent. Spin–orbit coupling is left out. Where an element has several sites, members may be on different ones. A value that isn't settled is left out, and the members' own records have further doubts. On 104 measured levels r²SCAN was 14% of the gap off on average, which passed our mark. It missed on 3d metals on a site and in Ge. On 105 measured levels HSE06 was 13% of the gap off on average, which passed our mark. It missed on 3d metals on a site, on interstitials and in Ge. On 98 measured levels DD-RSH-CAM was 16% of the gap off on average, which passed our mark. It missed on 3d metals on a site, on interstitials, in Ge, on single acceptors, on interstitial hydrogen and on 3d metals. The tests of the method as it's run here weren't blind: the calculation, and our rules for which values count, were refined after results on those cases had been seen, though nothing was fitted to them. In earlier blind tests against measurement, all three passed our mark on hydrogen and missed it on single donors, and r²SCAN passed it on 3d metals and missed it on single acceptors. A level in the gap is never negative, so the tally of signs says nothing here."], "members": [{"member": "Li", "note": "None is counted, though there may be one, in each method."}, {"member": "C", "note": "It is (+2/−2) in each method. At a charge of −2 it has taken one O's site in r²SCAN, so the atom without a site is the host's.", "r²SCAN": 3.63, "HSE06": 3.78, "DD-RSH-CAM": 4.49}, {"member": "F", "note": "It is (+1/−1) in each method.", "r²SCAN": 1.93, "HSE06": 2.07, "DD-RSH-CAM": 2.8}, {"member": "Na", "note": "None is counted, though there may be one, in HSE06 and DD-RSH-CAM. It isn't settled in r²SCAN."}, {"member": "Ti", "note": "None is counted, though there may be one, in each method."}, {"member": "Fe", "note": "It is (0/−2) in HSE06. It is (+1/−2) in DD-RSH-CAM. It isn't settled in r²SCAN.", "HSE06": 5.54, "DD-RSH-CAM": 6.47}, {"member": "Ni", "note": "It is (0/−2) in r²SCAN. It is (+1/−2) in HSE06 and DD-RSH-CAM.", "r²SCAN": 4.89, "HSE06": 5.15, "DD-RSH-CAM": 6.28}], "agreement": {"margin": 0.05, "all methods": {"on_each_member's_sign": {"agree": 4, "disagree": 0}, "on_each_pair's_order": {"agree": 6, "disagree": 0}}, "DD-RSH-CAM against HSE06": {"on_each_member's_sign": {"agree": 4, "disagree": 0}, "on_each_pair's_order": {"agree": 6, "disagree": 0}, "mean_difference": 0.875, "mean_absolute_difference_as_percent_of_the_mean_size": 21.2, "mean_absolute_difference_in_changes_between_members_as_percent_of_their_mean_size": 12.4}, "r²SCAN against HSE06": {"on_each_member's_sign": {"agree": 3, "disagree": 0}, "on_each_pair's_order": {"agree": 3, "disagree": 0}, "mean_difference": -0.183, "mean_absolute_difference_as_percent_of_the_mean_size": 5.0, "mean_absolute_difference_in_changes_between_members_as_percent_of_their_mean_size": 3.9}}}, {"quantity": "formation energy from the elements at 0 K, with the Fermi level in mid-gap, in eV", "methods_and_checks": ["The guest comes from its element at 0 K, and any atom that it replaces returns to its own, so no compound limits their chemical potentials. The Fermi level is in the middle of HSE06's gap, and each method has its own lowest charge there. The elements have r²SCAN's structures and magnetic orders in each method, but for weak moments and moves worth under 0.05 eV, and any change that r²SCAN found in a larger supercell is added in each. Unless it's noted otherwise, the r²SCAN and rev-vdW-DF2 values are VASP's, shifted by our DFT code's difference from it on single points in r²SCAN. The HSE06 value comes from the same code and supercells as its levels, with no dispersion forces. The rev-vdW-DF2 value comes from single points in VASP on r²SCAN's structures and spins, at each charge within 0.5 eV of the lowest in r²SCAN. HSE06's and rev-vdW-DF2's formation energies haven't been checked against measurements."], "members": [{"member": "Li", "r²SCAN": -0.51, "HSE06": -0.52, "rev-vdW-DF2": -0.45}, {"member": "C", "note": "At a charge of −2 it has taken one O's site in r²SCAN, so the atom without a site is the host's.", "r²SCAN": 4.28, "HSE06": 3.61, "rev-vdW-DF2": 4.32}, {"member": "Na", "r²SCAN": 1.64, "HSE06": 1.8, "rev-vdW-DF2": 1.89}, {"member": "Ti", "note": "HSE06's value rests on elemental Ti, and a hybrid is poorly suited to a metal with partly filled d bands.", "r²SCAN": -0.15, "HSE06": -0.42, "rev-vdW-DF2": 0.2}, {"member": "Fe", "r²SCAN": 2.71, "rev-vdW-DF2": 2.74}, {"member": "Co", "note": "It has no larger supercell.", "r²SCAN": 2.93, "rev-vdW-DF2": 3.41}, {"member": "Ni", "note": "The charge in mid-gap is +2 in r²SCAN, +2 in HSE06, +1 in rev-vdW-DF2. HSE06's value rests on elemental Ni, and a hybrid is poorly suited to a magnetic metal.", "r²SCAN": 2.71, "HSE06": 1.98, "rev-vdW-DF2": 3.41}], "agreement": {"margin": 0.1, "all methods": {"on_each_member's_sign": {"agree": 6, "disagree": 1}, "on_each_pair's_order": {"agree": 18, "disagree": 0, "too_close_to_tell": 3}}, "rev-vdW-DF2 against r²SCAN": {"on_each_member's_sign": {"agree": 6, "disagree": 1}, "on_each_pair's_order": {"agree": 19, "disagree": 0, "too_close_to_tell": 2}, "mean_difference": 0.273, "mean_absolute_difference_as_percent_of_the_mean_size": 12.8, "mean_absolute_difference_in_changes_between_members_as_percent_of_their_mean_size": 14.7}, "HSE06 against r²SCAN": {"on_each_member's_sign": {"agree": 5, "disagree": 0}, "on_each_pair's_order": {"agree": 9, "disagree": 0, "too_close_to_tell": 1}, "mean_difference": -0.304, "mean_absolute_difference_as_percent_of_the_mean_size": 19.8, "mean_absolute_difference_in_changes_between_members_as_percent_of_their_mean_size": 19.6}}}, {"quantity": "its charge with the Fermi level in mid-gap", "methods_and_checks": ["Each member is one guest atom in a supercell at one k-point, corrected for the cell's size, and usually by a larger cell in r²SCAN, which in narrow gaps has four. With VASP its structures were searched for in PBEsol and relaxed in r²SCAN, with rVV10 where that is named. The hybrids HSE06 and DD-RSH-CAM, in our DFT code, start mainly from those and from each other's, and r²SCAN's levels are set against HSE06's band edges, so the three aren't independent. Spin–orbit coupling is left out. Where an element has several sites, members may be on different ones. A value that isn't settled is left out, and the members' own records have further doubts. On 104 measured levels r²SCAN was 14% of the gap off on average, which passed our mark. It missed on 3d metals on a site and in Ge. On 105 measured levels HSE06 was 13% of the gap off on average, which passed our mark. It missed on 3d metals on a site, on interstitials and in Ge. On 98 measured levels DD-RSH-CAM was 16% of the gap off on average, which passed our mark. It missed on 3d metals on a site, on interstitials, in Ge, on single acceptors, on interstitial hydrogen and on 3d metals. The tests of the method as it's run here weren't blind: the calculation, and our rules for which values count, were refined after results on those cases had been seen, though nothing was fitted to them. In earlier blind tests against measurement, all three passed our mark on hydrogen and missed it on single donors, and r²SCAN passed it on 3d metals and missed it on single acceptors. In the tallies, a charge of 0 or two equal charges count as too close to tell."], "members": [{"member": "Li", "r²SCAN": 1.0, "HSE06": 1.0, "DD-RSH-CAM": 1.0}, {"member": "C", "note": "At a charge of −2 it has taken one O's site in r²SCAN, so the atom without a site is the host's.", "r²SCAN": 4.0, "HSE06": 4.0, "DD-RSH-CAM": 4.0}, {"member": "Na", "r²SCAN": 1.0, "HSE06": 1.0, "DD-RSH-CAM": 1.0}, {"member": "Ti", "r²SCAN": 4.0, "HSE06": 4.0, "DD-RSH-CAM": 4.0}, {"member": "Fe", "r²SCAN": 2.0}, {"member": "Co", "note": "It has no larger supercell.", "r²SCAN": 1.0}, {"member": "Ni", "r²SCAN": 2.0, "HSE06": 2.0, "DD-RSH-CAM": 2.0}], "agreement": {"all methods": {"on_each_member's_sign": {"agree": 5, "disagree": 0}, "on_each_pair's_order": {"agree": 8, "disagree": 0, "too_close_to_tell": 2}}, "HSE06 against r²SCAN": {"on_each_member's_sign": {"agree": 5, "disagree": 0}, "on_each_pair's_order": {"agree": 8, "disagree": 0, "too_close_to_tell": 2}, "mean_difference": 0.0, "mean_absolute_difference_as_percent_of_the_mean_size": 0.0, "mean_absolute_difference_in_changes_between_members_as_percent_of_their_mean_size": 0.0}, "DD-RSH-CAM against r²SCAN": {"on_each_member's_sign": {"agree": 5, "disagree": 0}, "on_each_pair's_order": {"agree": 8, "disagree": 0, "too_close_to_tell": 2}, "mean_difference": 0.0, "mean_absolute_difference_as_percent_of_the_mean_size": 0.0, "mean_absolute_difference_in_changes_between_members_as_percent_of_their_mean_size": 0.0}}}, {"quantity": "the distance from the guest to its nearest atom at that charge, in Å", "methods_and_checks": ["It is VASP's, in the first supercell, after a search in PBEsol, and wasn't checked against measurement. Each functional relaxes from the last one's structure, and stops once it's predicted to gain under 8 meV more (16 in r²SCAN, after its first step), so distances may be a few hundredths of an Å off its own minimum, or still the last one's."], "members": [{"member": "Li", "r²SCAN": 1.92}, {"member": "C", "note": "At a charge of −2 it has taken one O's site in r²SCAN, so the atom without a site is the host's.", "r²SCAN": 1.37}, {"member": "Na", "r²SCAN": 2.17}, {"member": "Ti", "r²SCAN": 1.91}, {"member": "Fe", "r²SCAN": 1.96}, {"member": "Co", "note": "It has no larger supercell.", "r²SCAN": 2.04}, {"member": "Ni", "r²SCAN": 1.99}]}]}